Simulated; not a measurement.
{"defect": "a dangling bond on Ge, backed by two Ge and one O", "passivant": "B in place of the Ge", "place": "0.8 Å into the Ge from interface 1, Ge(001) under GeO₂", "stack": "GeO₂ on Ge(001)", "series": ["one dangling bond's passivants (at H99, a dangling bond on Ge, backed by two Ge and one O) in a stack of GeO₂ on Ge(001), by the passivant", "B in place of the Ge on the dangling bonds in a stack of GeO₂ on Ge(001)"], "model": "The clean cell has 193 atoms and is 11.4 × 11.4 Å in the plane. It repeats 18 Å of Ge and 11 Å of amorphous GeO₂, with no vacuum. In the plane the Ge has r²SCAN's lattice constant (a = 5.677 Å). The film is one small, fully bonded network of about 3.6 g/cm³, which stands in for the glass. The channel's atoms with one, two and three bonds to O number 4, 4 and 0 at interface 1, and 1, 4 and 3 at interface 2. The cell is one of 48 networks that were annealed by switching bonds under a model of springs, with six H atoms on chosen sorts of site. The learned potential PET-MAD relaxed the lowest, and r²SCAN chose among eight for a low energy, a clean gap, a small field in the channel and a usual density. The cell was aged until 47 anneals and pushes with PET-MAD proposed nothing that r²SCAN put 0.01 eV lower. r²SCAN then relaxed its atoms and its period. A real interface has many local structures, and this is only one.", "method": "Plane-wave PAW DFT in our DFT code, with waves that fade out about a cutoff of 510 eV and end at 561, the one k-point (¼, ¼, ¼) and 0.01 eV of Gaussian smearing. The meta-GGA r²SCAN and the screened hybrid HSE06 each relaxed all the atoms, at a fixed lattice. The learned potential PET-MAD, which knows no charge, relaxed 11 starts of the bare defect and 14 with the passivant, and proposed their forms. Rough neutral single points, and then the relaxed states' orbitals, suggested which charges could be stable with the Fermi level between about -1.6 and 1.6 eV on HSE06's scale below. No charge past ±4 was tried, nor past ±2 in a cell that differs from the clean one only by an O atom or an added H. r²SCAN relaxed the likeliest forms, and any that were built by rule, with the charge +1, 0 or −1 when bare and +2, +1, 0, −1 or −2 with the passivant. HSE06 relaxed the lowest of them, and further starts. Each charge's lowest state was then solved again with a free spin and a search for lower electronic states. A charge counts only if it stays at the defect, and its periodic images are removed by this study's own solution of Komsa and Pasquarello's model for layered dielectrics. The single points are only of the charges that HSE06 holds. So small a cell can't show a shallow level. A layer's band edges are calculated apart, in the same functional on a k-mesh, and lined up by the potential at its inner atoms. They are the bulk material's, and lack a thin layer's confinement, though a monolayer's are those of the lone sheet. A crystal's have r²SCAN's shift from spin–orbit coupling, which nothing else has, and a glass's lie in the tails of its bands. No energy has vibrations or temperature.", "known_errors": "Against 10 measured activation energies of H₂'s reaction with dangling bonds and of the H's loss, with zero-point terms, HSE06 was 0.35 eV off on average (16% of their size). That missed our marks, but beat predicting no change between like cases. The others' mean misses were: HISS 0.36 eV (17%), r²SCAN 0.39 eV (18%). At the Si and Ge of a channel, its barriers counted from H₂ in the gas were on average 0.33 eV too low (21%), and its energies to free an H atom 0.48 eV too high (18%). Some of the measured barriers count from H₂ dissolved in the oxide, which could move that first error by 0.1 eV (6%) either way. Those are all in Si, SiGe, SiC or SiO₂, and no other material's, passivant's or step's energy was checked. r²SCAN's anharmonic X–H stretches were on average 2.6% from 12 measured ones, some of them on free surfaces. That failed our check, as it did no better between like cases than predicting no change. Against 10 measured levels of dangling bonds at Si and SiC under SiO₂, HSE06 was 0.58 eV off on average (28% of the gap). That failed our check, as it did no better between like cases than predicting no change. On Si its +1/0 levels were on average 0.31 eV too low (28%), and its 0/−1 levels 0.13 eV too high (12%). On SiC those of a C adatom over a second-layer C, which may not be the measured centre, were 2.01 eV too high (62%). Against 46 measured levels of main-group defects in bulk crystals, placed in the middle of such stacks' channels, HSE06 gave a value for 43, and was 0.13 eV off on average (7% of the gap). That missed our marks, but beat predicting no change between like cases. Against 24 measured levels of transition metals placed likewise, HSE06 was 0.18 eV off on average (13% of the gap). That passed our check. Against 9 measured levels in insulators, which are less surely assigned, HSE06 gave a value for 7, and was 0.54 eV off on average (8% of the insulator's calculated gap), mostly too low. That missed our marks, but beat predicting no change between like cases. Against 36 measured valence offsets at insulators, HSE06 was 0.73 eV off on average (36% of their size), mostly too low. That missed our marks, but beat predicting no change between like cases. HSE06's isotropic hyperfine couplings were a median of 22% from 9 measured ones. That missed our marks, but beat predicting no change between like cases. This stack's HSE06 barrier for holes from Ge into amorphous GeO₂, as a mean over its interfaces, is 0.64 eV (16%) under the median of 3 laboratories' measurements, which span 0.9 eV. A 4×4 k-mesh moved r²SCAN's formation energies of seven defects by up to 0.03 eV (about 1%) in a stack on Si that is 12 Å wide, and a Si vacancy's by 0.18 eV (about 5%) in one of 11 Å. The search for forms had one round unless the method says two, and it can miss a lower one, above all in a glass. After one round, a harder search put some charge over 0.1 eV lower in r²SCAN in 18 of 70 random defects, by 0.55 eV on average (19% of those formation energies) and up to 1.3. After two, a third round did so in 8 of 50 others, by 0.47 eV on average (23% of those formation energies) and up to 1.0. A state with fewer than two unpaired electrons had our DFT code's light search for lower electronic states, and its standard one lowered none of 180 such states. In 139 defects, VASP's r²SCAN levels on the same structures differed by 0.02 eV on average (0.8% of the first layer's HSE06 gap). In 73 cases drawn at random, a wider search from another seed found a passivated form over 0.1 eV lower in r²SCAN for 21, by up to 3.44 eV (74% of its binding energy). In 69 cases, VASP's r²SCAN binding energy on the same structures differed by 0.03 eV on average (0.5%).", "notes": ["Bare: At a level outside the gap of Ge, one of the two charges would in time give its carrier to those bands. It stays at the defect here, since this thin cell's gap is wider or its own atoms hold it.", "With the passivant: Other charges were tried only in r²SCAN, which gave none that HSE06 took up. This cell can't show a shallow level."], "conventions": "Edges, levels and orbitals count from each functional's own valence edge of Ge, where that layer comes nearest to the bare defect. A built-in field makes that edge vary with depth, which moves any energy that changes the charge. A binding energy is what it takes to remove the passivant, and a reaction energy is negative where passivation gives energy off. A solid element has its r²SCAN structure, a dense k-mesh, and no spin unless it's Cr, Mn, Fe, Co or Ni. An energy at an edge or at mid-gap has the Fermi level there in Ge, and each defect in its lowest held charge. Atoms keep their numbers in the clean stack, added ones follow those, and z runs across the layers. Each near atom is at its periodic image nearest the defect, so a bond may cross the cell's edge. An IAO charge is an atom's charge in our DFT code's intrinsic atomic orbitals.", "band_edges_eV": {"HSE06": {"Ge": {"valence": 0.0, "conduction": 0.67}, "amorphous GeO₂": {"valence": -3.55, "conduction": 1.64}}, "HISS": {"Ge": {"valence": 0.0, "conduction": 0.93}, "amorphous GeO₂": {"valence": -4.05, "conduction": 2.23}}, "TASK": {"Ge": {"valence": 0.0, "conduction": 0.73}, "amorphous GeO₂": {"valence": -3.13, "conduction": 2.1}}, "r²SCAN": {"Ge": {"valence": 0.0, "conduction": 0.26}, "amorphous GeO₂": {"valence": -2.88, "conduction": 1.06}}, "G₀W₀ from HSE06, in the bulk crystal, on HSE06's scale, with no like correction to the defect's levels": {"known_error": "G₀W₀'s edges aren't shown to be better than the hybrids'.", "Ge": {"valence": -0.51, "conduction": 0.27}}}, "reaction_energy_at_mid-gap_eV": {"exchanging atoms with α-rhombohedral B and Ge": {"HSE06": -0.74, "HISS": -0.81, "r²SCAN": -0.66}}, "effect on the gap of Ge": {"bare, it has a deep level in the gap; with the passivant, it is neutral across the gap": ["HSE06", "HISS", "r²SCAN"]}, "lowest_held_charges_as_the_Fermi_level_rises_through_that_gap": {"bare": {"HSE06": ["0", "−1"], "HISS": ["+1", "0", "−1"], "TASK": ["0", "−1"], "r²SCAN": ["0", "−1"]}, "passivated": {"HSE06": ["0"], "HISS": ["0"], "r²SCAN": ["0"]}}, "charge_transition_levels_eV": {"bare": {"+1/0": {"HSE06": -0.04, "HISS": 0.07, "TASK": -0.28, "r²SCAN": -0.25}, "0/−1": {"HSE06": 0.25, "HISS": 0.52, "TASK": 0.22, "r²SCAN": 0.05}}, "passivated": "No deep level was found."}, "agreement_of_the_functionals": {"all_give_the_reaction_with_the_elements_one_sign": true, "all_give_one_effect_on_the_gap": true}, "bare_at_mid-gap_in_HSE06": [{"charge": "−1", "net_spin_moment_mu_B": 0, "atoms": [{"atom": "Ge91", "bonds_angstrom": {"O165": 1.805, "Ge81": 2.592, "Ge88": 2.62}, "bond_angles_degrees": [89.6, 89.9, 95.8], "iao_charge": 0.42, "iao_charge_in_the_clean_stack": 0.62}], "largest_move_of_a_host_atom_angstrom": {"within 5 Å": 0.58, "beyond": 0.07}, "localised_orbitals": [{"eV": -0.16, "spin": "both", "filling": 1.0, "share_on_the_near_atoms": 0.59, "largest_shares": {"Ge91": 0.23, "Ge88": 0.09, "Ge81": 0.09, "O165": 0.05}}], "included_correction_for_periodic_images_eV": 0.02}], "passivated_in_HSE06": [{"charge": "0", "net_spin_moment_mu_B": 0, "atoms": [{"atom": "B194", "bonds_angstrom": {"O165": 1.313, "Ge81": 2.126, "Ge88": 2.134}, "bond_angles_degrees": [117.4, 118.4, 120.1], "iao_charge": 0.12}], "new_bonds_angstrom": {"Ge81–B194": 2.13, "Ge88–B194": 2.13, "O165–B194": 1.31}, "largest_move_of_a_host_atom_angstrom": {"within 5 Å": 0.35, "beyond": 0.39}, "included_correction_for_periodic_images_eV": 0.0, "near_atoms_angstrom": {"B194": [0.0, 0.0, 0.0], "O165": [-0.8, -0.81, 0.64], "Ge81": [1.79, -0.82, -0.8], "Ge88": [-0.81, 1.8, -0.82], "Ge94": [-2.07, -2.12, 0.33], "Ge80": [-2.38, 0.56, -2.28], "Ge73": [0.54, -2.36, -2.3], "O156": [-0.42, 2.18, 2.88], "O145": [2.33, 2.11, 2.02], "Ge70": [-0.96, -0.93, -3.66], "Ge76": [3.21, 0.52, -2.29], "Ge85": [-3.79, -0.86, -0.87], "Ge75": [0.52, 3.27, -2.27], "Ge86": [-0.95, -3.82, -1.02], "Ge90": [3.56, -2.01, 0.5], "O182": [-2.45, -2.79, 1.9], "O187": [-1.41, -1.03, 3.8]}}], "charges_tried_and_not_held_with_the_passivant": {"r²SCAN": {"+2": "a hole lay in the stack's own filled states, wholly or in part", "+1": "a hole lay in the stack's own filled states, wholly or in part", "−1": "an electron lay in the stack's own empty states, wholly or in part", "−2": "an electron lay in the stack's own empty states, wholly or in part"}}, "run_times": ["r²SCAN relaxation in our DFT code, 9 runs (192 to 193 atoms): 119 to 332 s each on 16 vCPUs (AMD EPYC).", "search of the defect's forms with the learned potential PET-MAD, 2 runs (192 atoms): 107 to 136 s each on 16 vCPUs (AMD EPYC, Intel Xeon).", "r²SCAN single point with a search for lower states in our DFT code, 4 runs (192 to 193 atoms): 159 to 287 s each on 16 vCPUs (AMD EPYC).", "r²SCAN rough single points on the proposed forms in our DFT code, 3 runs (192 atoms): 97 to 134 s each on 16 vCPUs (AMD EPYC, Intel Xeon).", "HSE06 relaxation in our DFT code (193 atoms): 317 s on 32 vCPUs (AMD EPYC).", "HSE06 single point with a search for lower states in our DFT code, 4 runs (192 to 193 atoms): 43 to 56 s each on one H200.", "HSE06 relaxation in our DFT code, 3 runs (192 atoms): 20 to 33 s each on one H200.", "HISS single point with a search for lower states in our DFT code, 4 runs (192 to 193 atoms): 60 to 87 s each on one H200.", "TASK single point with a search for lower states in our DFT code, 4 runs (192 to 193 atoms): 150 to 266 s each on 16 vCPUs (AMD EPYC).", "r²SCAN relaxation in our DFT code, 8 runs (192 to 193 atoms): 13 to 27 s each on one H100.", "r²SCAN single point with a search for lower states in our DFT code (192 atoms): 13 s on one H100.", "HSE06 relaxation in our DFT code (192 atoms): 21 s on one H100.", "HSE06 single point with a search for lower states in our DFT code (192 atoms): 44 s on one H100.", "HISS single point with a search for lower states in our DFT code (192 atoms): 58 s on one H100."]}